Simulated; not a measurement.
{"formula": "WRu3", "space_group": "P-6m2", "property": "plasma frequency and Fermi velocity", "method": {"name": "r²SCAN", "program": "The DFT code and BoltzTraP2 26.3.1", "known_error": "In our tests on 28 metals, its plasma frequencies missed the measured ones by 13% in the median and were mostly too high, most of all in the magnets Fe and FeSn, at 1.7 and 2.6 times the measured."}, "notes": ["BoltzTraP2 interpolated the bands from 305 irreducible k-points. The sums over the Fermi surface are at 300 K, without spin–orbit coupling. The plasma frequency is Drude's, unscreened. All electrons are taken to have one mean free path λ, which isn't calculated. Correlations that make electrons heavier are left out."], "caution": "The crystal's structure or ground state is in some doubt; see the notes after the results.", "values": {"plasma_frequency_eV": 6.98, "rms_fermi_velocity_1e5_m_per_s": 5.13, "resistivity_times_mean_free_path_1e-16_ohm_m2": 5.67, "lowest_plasma_frequency_eV": 6.43, "highest_plasma_frequency_eV": 7.24, "resistivity_times_mean_free_path_along_best_axis_1e-16_ohm_m2": 5.34, "resistivity_times_mean_free_path_along_worst_axis_1e-16_ohm_m2": 6.46}, "structure": {"cell": {"a": 2.737, "c": 8.707}, "sites": [["W", "1a", 0, 0, 0], ["Ru", "1b", 0, 0, 0.5], ["Ru", "2h", "1/3", "2/3", 0.2563]], "relaxed_in": "r²SCAN", "starting_structure": "an ordered model of a disordered alloy, made by putting other elements into a structure from the Materials Project or the Crystallography Open Database and relaxing it with the learned potential PET-OMat"}, "ground_state": {"method": "r²SCAN", "program": "dft", "energy_above_hull_meV_per_atom": 131, "magnetic_order": "none"}, "notes_on_the_results": {"notes": ["The plasma frequency is 7.24 eV in the ab plane and 6.43 along c, with a root mean square of 6.98.", "The resistivity times λ is 5.34 × 10⁻¹⁶ Ω m² in the ab plane and 6.46 along c, with a harmonic mean of 5.67.", "The remaining notes are on the crystal's structure and ground state.", "The crystal lies 131 meV per atom above another structure of this formula, one from the Materials Project in space group P6_3/mmc."]}, "run_times": {"this_property": ["r²SCAN single point with band energies, 3 runs (4 atoms, 980 k-points): from 11 s (bands at 132 k-points) to 13 s (bands at 305 k-points) on 4 vCPUs (AMD EPYC), summing to 35 s.", "BoltzTraP2, band interpolation and Boltzmann transport, 2 runs (4 atoms, 8 bands): 13 s (132 irreducible k-points) and 16 s (305 irreducible k-points) on 4 vCPUs (AMD EPYC).", "Together these used 4.3 vCPU-minutes."]}}